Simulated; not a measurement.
{"formula": "Fe5Al3", "space_group": "Cmmm", "property": "relaxed structure and formation energy", "method": {"name": "r²SCAN", "program": "dft", "known_error": "On magnetic metals in our tests, it missed measured formation enthalpies by 0.08 eV per atom and volumes by 2% on average. Its competing phases and elements may have used any of our builds. Put on one zero, their energies agreed within 0.13 meV per atom in nine of ten, but about one magnetic run in fifty ended in another state."}, "notes": ["A learned potential took the relaxation's first steps, and DFT finished it. No distortion of lower symmetry was looked for, except any that an order of spins or orbitals brings, so the crystal may be unstable against one.", "The hull is built from a list of measured and predicted phases of these elements, in the same method. Most of those were relaxed by a learned potential and then loosely by DFT, which in a few left the potential's cell as it was.", "In our tests the cohesive energies of 22 transition metals missed by 0.4 eV per atom on average, and a compound carries its elements' errors in proportion.", "The states at the Fermi level are averaged over about 0.1 eV.", "A label such as Fe1 counts that element's sites, in the structure's order.", "The formation energy is relative to ferromagnetic bcc Fe and fcc Al.", "r²SCAN puts the magnetic metals Cr, Fe and Co too low in energy beside many of their compounds, so one that has been made can seem unstable, most of all where that element is among its competing phases. In our tests, the formation energies of CoSb, Co₂P, Zr₂Co, HfCo₂, FeGe, FeSi and Cr₃Si lay about 0.1 to 0.2 eV per atom above measured ones, but those of Pt's alloys with Cr or Fe (CrPt₃, FePt, FePt₃ and Fe₃Pt) lay about as far below.", "r²SCAN can give a metal moments that are too large, or that the real one lacks, and can choose the wrong order."], "caution": "Some of these results are doubtful; see the notes after them.", "values": {"formation_energy_eV_per_atom": -0.149, "energy_above_hull_meV_per_atom": 82, "cohesive_energy_eV_per_atom": 4.41, "band_gap_eV": 0.0, "states_at_fermi_level_per_eV_per_atom": 0.66, "unenhanced_sommerfeld_coefficient_mJ_per_K2_per_mol_of_atoms": 1.57, "density_g_per_cm3": 5.96, "volume_Å3_per_atom": 12.54, "magnetic_order": "ferromagnetic", "kind_of_order_is_decided_in_this_method": true, "net_moment_μB_per_formula_unit": 11.94, "dimensions_of_bonding": 3, "is_polar": false, "nearest_neighbours_Å": {"Fe–Al": 2.51, "Fe–Fe": 2.55}, "neighbours": {"Fe1": "8 Fe (4 at 2.55 and 4 at 2.56 Å) and 6 Al (2 at 2.70 and 4 at 3.00 Å)", "Fe2": "6 Al (4 at 2.54 and 2 at 2.55 Å) and 4 Fe (2 at 2.55 and 2 at 2.70 Å)", "Fe3": "6 Al (2 at 2.51, 2 at 2.52 and 2 at 2.58 Å) and 4 Fe (2 at 2.56, 1 at 2.64 and 1 at 2.76 Å)", "Al1": "10 Fe (4 at 2.52, 4 at 2.55 and 2 at 2.70 Å)", "Al2": "10 Fe (8 at 2.51 to 2.58 and 2 at 3.00 Å) and 2 Al at 2.70 Å"}, "lowest_mixture_of_other_formulas": [{"formula": "Fe2Al", "space_group": "P-3m1", "share_of_atoms": 0.825, "formation_energy_eV_per_atom": -0.227, "structure_is_from": "Alexandria"}, {"formula": "Fe3Al4", "space_group": "C2/m", "share_of_atoms": 0.175, "formation_energy_eV_per_atom": -0.251, "structure_is_by_analogy": true}], "energy_above_that_mixture_meV_per_atom": 82, "lower_form_from_the_search_of_magnetic_orders": {"space_group": "Cmmm", "cell": {"a": 7.118, "b": 7.57, "c": 3.745}, "sites": [["Fe", "2a", 0, 0, 0], ["Fe", "4e", 0.25, 0.25, 0], ["Fe", "4h", 0.2538, 0, 0.5], ["Al", "2b", 0.5, 0, 0], ["Al", "4j", 0, 0.238, 0.5]]}}, "structure": {"cell": {"a": 5.395, "b": 8.638, "c": 4.305}, "sites": [["Fe", "2a", 0, 0, 0], ["Fe", "4e", 0.25, 0.25, 0], ["Fe", "4h", 0.2557, 0, 0.5], ["Al", "2b", 0.5, 0, 0], ["Al", "4j", 0, 0.2426, 0.5]], "relaxed_in": "r²SCAN", "before_relaxation": {"source": "a calculated one from the Alexandria database", "space_group": "Cmmm", "cell": {"a": 5.68, "b": 8.058, "c": 4.023}, "sites": [["Fe", "2a", 0, 0, 0], ["Fe", "4e", 0.25, 0.25, 0], ["Fe", "4h", 0.2413, 0, 0.5], ["Al", "2b", 0.5, 0, 0], ["Al", "4j", 0, 0.2516, 0.5]]}}, "notes_on_the_results": {"notes": ["In a separate calculation of its elastic constants at 0 K, a strain lowered the structure's energy, so it came out mechanically unstable. These values are for it undistorted.", "The search of magnetic orders also led to another form, with space group Cmmm and 12.61 Å³ per atom, which is 33 meV per atom lower. That form is ferromagnetic, with moments of up to 2.76 μB within atomic spheres.", "Neighbours in that form: Fe1 has 8 Fe at 2.60 Å and 4 Al at 2.60 Å [cuboctahedron]. Fe2 has 6 Al (4 at 2.58 and 2 at 2.60 Å) and 6 Fe (2 at 2.60 and 4 at 2.66 Å) [cuboctahedron]. Fe3 has 6 Al (2 at 2.55, 2 at 2.56 and 2 at 2.65 Å) and 6 Fe (2 at 2.60 and 4 at 2.66 Å) [cuboctahedron]. Al1 has 8 Fe (4 at 2.56 and 4 at 2.60 Å) and 4 Al at 2.73 Å [cuboctahedron]. Al2 has 10 Fe at 2.55 to 2.65 Å and 2 Al at 2.73 Å [cuboctahedron].", "The other values and the later notes are of the crystal, and not of that form.", "Another structure of this formula, one built by analogy with a form of Ni₅Al₃, in space group Cmmm too, with much the same sites, lies 33 meV per atom below the crystal. That structure has a formation energy of −0.182 eV per atom and 12.6 Å³ per atom, and is listed with 8 atoms in its primitive cell. On its own mesh of k-points, that structure's gap is zero in r²SCAN."]}, "run_times": {"relaxation_and_ground_state": ["The learned potential PET-OMat, first guess at the structure, which DFT may not use (8 atoms): 9 s on 4 vCPUs (AMD EPYC).", "r²SCAN single point, 9 runs (8 atoms): from 10 s (504 k-points, light settings) to 27 s (504 k-points, spin-polarised, light settings) on 4 vCPUs (AMD EPYC), summing to 2.5 min.", "r²SCAN single point, 18 runs (spin-polarised): from 11 s (16 atoms, 240 k-points, light settings) to 45 s (16 atoms, 480 k-points) on 16 vCPUs (AMD EPYC), summing to 4.9 min.", "r²SCAN relaxation, 8 runs (spin-polarised): from 11 s (8 atoms, 360 k-points, 5 steps) to 54 s (16 atoms, 180 k-points, 11 steps) on 16 vCPUs (AMD EPYC), summing to 3.5 min.", "r²SCAN single point (16 atoms, 54 k-points, spin-polarised): 27 s on 4 vCPUs (AMD EPYC).", "r²SCAN single point (16 atoms, 450 k-points, spin-polarised): 18 s on 16 vCPUs (AMD EPYC).", "r²SCAN relaxation, 2 runs (16 atoms, 192 k-points, spin-polarised, 5 steps): 29 to 31 s each on 16 vCPUs (AMD EPYC).", "r²SCAN single point with band energies (8 atoms, 960 k-points, bands at 352 k-points, spin-polarised): 20 s on 16 vCPUs (AMD EPYC).", "Together these used 2.9 vCPU-hours."]}}